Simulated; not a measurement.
{"formula": "Pd12AlBi3", "space_group": "P4/mmm", "property": "Bader charges", "method": {"name": "r²SCAN, with Bader's analysis of the density", "program": "our DFT code", "known_error": "In our tests on over 100 crystals, our DFT code's and VASP's mean charges of an element differed by 0.01 e in the median, and by about 0.3 e at most, in perchlorates, where our DFT code's match a calculation with all the electrons."}, "notes": ["Sites are numbered by element in the order of the structure's list, and are given only where an element's atoms differ by 0.05 e or more.", "A Bader charge is not an oxidation state: in a salt it's usually smaller, and in an alloy it also counts how the atoms share the space.", "Our own script averages the atoms' charges, and gives any maximum of the density on a bond between two like atoms of a non-metal or metalloid to those atoms.", "Electrons between the atoms, as in an electride, count as an atom's unless the density has a maximum there.", "The values leave out spin–orbit coupling."], "structure": {"cell": {"a": 4.058, "c": 16.074}, "sites": [["Pd", "1a", 0, 0, 0], ["Pd", "1b", 0, 0, 0.5], ["Pd", "2g", 0, 0, 0.2449], ["Pd", "4i", 0, 0.5, 0.1123], ["Pd", "4i", 0, 0.5, 0.3714], ["Al", "1c", 0.5, 0.5, 0], ["Bi", "1d", 0.5, 0.5, 0.5], ["Bi", "2h", 0.5, 0.5, 0.2389]], "relaxed_in": "r²SCAN", "starting_structure": "a calculated one from the Alexandria database"}, "values": {"mean_charges_e": {"Pd": -0.31, "Al": 1.67, "Bi": 0.67}, "charges_of_unlike_sites_e": {"Pd1": -0.36, "Pd2": -0.22, "Pd3": -0.24, "Pd4": -0.45, "Pd5": -0.21}, "mean_basin_volumes_Å3": {"Pd": 16.7, "Al": 7.8, "Bi": 18.7}}, "ground_state": {"method": "r²SCAN", "program": "our DFT code", "energy_above_hull_meV_per_atom": 16, "magnetic_order": "none"}, "run_times": {"this_property": ["Our DFT code, r²SCAN single point with Bader charges (16 atoms, 768 k-points): 22 s on 16 vCPUs (AMD EPYC)."]}}